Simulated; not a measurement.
{"formula": "Na3MoO4Cl", "space_group": "P4/nmm", "property": "the gap in a hybrid made for molecules, with unscreened exchange at long range", "method": {"name": "a long-range corrected hybrid, starting from the crystal as relaxed in r²SCAN", "program": "dft", "settings": {"hybrid": "LC-wPBE"}, "run_in": "LC-ωPBE", "as_run": ["The DFT code calculated the crystal as relaxed in r²SCAN, with no atom moved, in LC-ωPBE, which has no exact exchange at short range and 100% at long range, on PBE."], "in_general": "CAM-B3LYP (Yanai et al., 2004) and LC-ωPBE (Vydrov and Scuseria, 2006) lack a crystal's screening. Spin–orbit coupling and zero-point motion are left out. Allowing for those, in our tests CAM-B3LYP's gaps were 1 to 3 eV too wide in semiconductors and main-group oxides, and LC-ωPBE's 4 to 5, reaching 5 and 7 with partly filled d shells. CAM-B3LYP was within about 1 eV in alkali halides and alkaline-earth fluorides. The DFT code gives the levels and the moments. Our own scripts find the band edges, taking levels between the k-mesh's points from a like hybrid of shorter range."}, "notes": ["The DFT code calculated the crystal as relaxed in r²SCAN, with no atom moved, in LC-ωPBE, which has no exact exchange at short range and 100% at long range, on PBE."], "structure": {"origin_choice": 2, "cell": {"a": 7.456, "c": 5.304}, "sites": [["Na", "2c", 0.25, 0.25, 0.3566], ["Na", "4d", 0, 0, 0], ["Mo", "2b", 0.75, 0.25, 0.5], ["O", "8i", 0.25, 0.5602, 0.299], ["Cl", "2c", 0.25, 0.25, 0.8415]], "relaxed_in": "r²SCAN", "starting_structure": "a measured one from the Crystallography Open Database"}, "values": {"band_gap_by_LC-ωPBE_in_eV": 11.52}, "notes_on_the_results": {"notes": ["Band gap (LC-ωPBE): 11.52 eV, indirect, from R to Γ. The least direct gap is 11.53 eV, at Γ. r²SCAN's own gap is 4.80 eV, from Z to Γ, and its least direct gap is 4.82 eV."]}, "run_times": {"this_calculation": ["LC-ωPBE single point (18 atoms, 16 k-points): 29 s on 16 vCPUs (Intel Xeon).", "The DFT code, double-range-separated hybrid single point with band energies (18 atoms, 16 k-points, bands at 1 k-point): 29 s on 16 vCPUs (Intel Xeon).", "Together these used 15 vCPU-minutes."]}}